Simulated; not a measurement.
{"formula": "Y6GeAs3S2", "space_group": "C2/m", "property": "plasma frequency and Fermi velocity", "method": {"name": "r²SCAN", "program": "The DFT code and BoltzTraP2 26.3.1", "known_error": "In our tests on 28 metals, its plasma frequencies missed the measured ones by 13% in the median and were mostly too high, most of all in the magnets Fe and FeSn, at 1.7 and 2.6 times the measured."}, "notes": ["BoltzTraP2 interpolated the bands from 205 irreducible k-points. The sums over the Fermi surface are at 300 K, without spin–orbit coupling. The plasma frequency is Drude's, unscreened. All electrons are taken to have one mean free path λ, which isn't calculated. Correlations that make electrons heavier are left out."], "values": {"plasma_frequency_eV": 3.18, "rms_fermi_velocity_1e5_m_per_s": 7.1, "resistivity_times_mean_free_path_1e-16_ohm_m2": 36.8, "lowest_plasma_frequency_eV": 2.72, "highest_plasma_frequency_eV": 3.5, "resistivity_times_mean_free_path_along_best_axis_1e-16_ohm_m2": 31.2, "resistivity_times_mean_free_path_along_worst_axis_1e-16_ohm_m2": 47.2}, "structure": {"cell": {"a": 17.695, "b": 4.07, "c": 8.131, "beta": 103.25}, "sites": [["Y", "4i", 0.1652, 0, 0.0807], ["Y", "4i", 0.1659, 0, 0.5847], ["Y", "4i", 0.4997, 0, 0.7522], ["Ge", "2a", 0, 0, 0], ["As", "2c", 0, 0, 0.5], ["As", "4i", 0.3314, 0, 0.169], ["S", "4i", 0.3309, 0, 0.6617]], "relaxed_in": "r²SCAN", "starting_structure": "a calculated one from the Alexandria database"}, "ground_state": {"method": "r²SCAN", "program": "dft", "energy_above_hull_meV_per_atom": 16, "magnetic_order": "none"}, "notes_on_the_results": {"notes": ["The plasma frequency is 3.50 eV along b, 3.28 at 3° from the normal to the ab plane and 2.72 at 3° from a, with a root mean square of 3.18. On their own k-mesh, these sums have 0.18 states per eV and atom at the Fermi level.", "The resistivity times λ is 31.2 × 10⁻¹⁶ Ω m² along b, 35.4 normal to the ab plane and 47.2 along a, with a harmonic mean of 36.8."]}, "run_times": {"this_property": ["r²SCAN single point with band energies, 3 runs (12 atoms, 160 k-points): from 13 s (bands at 82 k-points) to 22 s (bands at 320 k-points) on 16 vCPUs (AMD EPYC), summing to 52 s.", "BoltzTraP2, band interpolation and Boltzmann transport, 2 runs (12 atoms, 3 bands): 4 s (82 irreducible k-points) and 4 s (205 irreducible k-points) on 4 vCPUs (AMD EPYC).", "Together these used 14 vCPU-minutes."]}}